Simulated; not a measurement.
{"formula": "TlLaBr", "space_group": "P-3m1", "property": "spin–orbit splittings at the band edges", "method": {"name": "r²SCAN with spin–orbit coupling", "program": "dft", "known_error": "In our tests on 11 semiconductors with no atom heavier than tellurium, r²SCAN's split-off energies were typically 5% under the measured ones (in Carrier and Wei, arXiv:cond-mat/0403409), while its gaps are usually too narrow, and its spin splittings have had only one test against measurement (Sakano et al., arXiv:1205.3005)."}, "notes": ["The bands, and so the gap, were made self-consistent with spin–orbit coupling, with no atom moved.", "The crystal has an inversion, which with time reversal keeps every level twofold, so no band's spins are split.", "The remaining notes are on the crystal's structure and ground state.", "Without spin–orbit coupling, the gap in r²SCAN+rVV10 of a halide of Tl or Pb is typically about 10% too narrow.", "With spin–orbit coupling a gap in r²SCAN+rVV10 is usually too narrow, so it needn't be nearer the real one than the gap without."], "structure": {"cell": {"a": 4.656, "c": 10.565}, "sites": [["Tl", "2d", "1/3", "2/3", 0.0533], ["La", "2c", 0, 0, 0.2128], ["Br", "2d", "1/3", "2/3", 0.6337]], "relaxed_in": "r²SCAN+rVV10", "starting_structure": "a calculated one from the Alexandria database"}, "values": {"r²SCAN_gap_without_the_coupling_eV": 0.54, "r²SCAN_gap_with_the_coupling_eV": 0.42, "valence_top_at": "A", "conduction_bottom_at": "M", "valence_split_off_energy_eV": 0.85, "valence_spin_splitting_meV": 0, "valence_spin_splitting_coefficient_α_eV_Å": 0, "conduction_spin_splitting_meV": 0, "conduction_spin_splitting_coefficient_α_eV_Å": 0}, "ground_state": {"method": "r²SCAN+rVV10", "program": "dft", "energy_above_hull_meV_per_atom": 64, "magnetic_order": "none"}, "notes_on_the_results": {"notes": ["Without the coupling, the valence edge at A has three levels within 290 meV. With it, the second pair of levels there lies 153 meV lower than the first, and the third 951 meV lower. That fits one threefold level which the crystal field has split, with a split-off energy of 847 meV, though the levels' orbitals weren't examined.", "Without the coupling, the conduction edge isn't a threefold level that lies clear of the other bands, so it gets no split-off energy.", "The remaining notes are on the crystal's structure and ground state.", "The crystal's relaxation began in space group C2/m with 6 atoms in the primitive cell, and ended within 0.03 Å of the higher symmetry of space group P-3m1."]}, "run_times": {"this_property": ["r²SCAN single point, 2 runs (6 atoms): 7 s (50 k-points) and 15 s (192 k-points) on 4 vCPUs (Intel Xeon).", "r²SCAN single point with band energies (6 atoms, 120 k-points, bands at 165 k-points): 8 s on 16 vCPUs (Intel Xeon).", "r²SCAN single point with band energies (6 atoms, 120 k-points, bands at 17 k-points): 14 s on 4 vCPUs (Intel Xeon).", "r²SCAN+SOC single point with band energies (6 atoms, 72 k-points, with a search for the band edges over many further k-points): 7 s on 16 vCPUs (Intel Xeon).", "Together these used 6.4 vCPU-minutes."]}}